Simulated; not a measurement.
{"property": "XPS core-level shifts at a defect", "host": "4H-SiC", "formula": "SiC", "space_group": "P6_3mc", "defect": "Al on a site of Si next to an interstitial H", "symbol": "Al_Si–H_i(0)", "charge": 0, "series": ["Core-level shifts of Al in 4H-SiC", "Core-level shifts of the host's atoms around a guest on a site of Si next to an interstitial H in 4H-SiC"], "method": "Every value is calculated by DFT, and not measured, in the plane-wave PAW program VASP 6.6.1. The cell has 160 sites, on a lattice from r²SCAN in our DFT code, with one mean-value k-point, a cutoff of 410 eV and the PAW files Al_GW, C, H and Si_GW. The start is the lowest state of this charge in an earlier search of many sites, shapes and spins, in r²SCAN and HSE06. Its relaxation is in the meta-GGA r²SCAN, as a closed shell. That state's bonds, charges and core levels are used to choose at most three atoms, within 5.5 Å of the defect. On that structure, r²SCAN, the screened hybrid HSE06 and the GGA PBEsol give each one's binding energy as the difference of two total energies (ΔSCF), without and with a whole core hole. Its electron leaves the cell, the valence electrons relax, and the atoms and the other core electrons are held. The hole has no spin, and there is no spin–orbit coupling. Such an energy holds a constant of the PAW file, so only its shift is given, from a reference in the same supercell. Our own code aligns each cell with the perfect one by its far atoms' core levels, and takes out the potential of a charged defect's images, as Kumagai and Oba's point charges (Phys. Rev. B 89, 195205) in the crystal's calculated static permittivity. Bader charges are from critic2, with the smooth valence density summed in the whole density's basins, so they can differ from all-electron ones. The warm-ups start from neutral atoms' density, which in a charged cell draws a harmless warning from VASP's mixer (BRMIX).", "definitions": "A positive shift is to a higher binding energy. It's that between two peaks of one sample, with one Fermi level, in the limit of few defects. A defect that moves the Fermi level also moves all the peaks together, which isn't counted. A charged defect's own potential is counted, with no screening by free carriers or by a nearby defect of the other sign. The initial-state part is from the Kohn–Sham core level in the ground state, and the screening part is the rest, which is negative where the electrons screen the hole better than at the reference. The final state is the one that an SCF with a closed shell reached, and there are no satellites, widths or intensities. Few atoms lie beside a dilute defect, so a shift doesn't show that its peak could be seen. A small v is a vacancy.", "lab_check": "This method missed its lab check, whose mark was a mean miss of 25%. On 36 shifts of a host's atom with one or two known bonds changed, r²SCAN's mean miss was 0.63 eV, or 56% of the measured shifts' mean size (59% in HSE06 and 52% in PBEsol). Of the 34 that were measured at 0.3 eV or more, it gave 33 the right sign and 1 almost no shift, but it gave the smaller shift of Si–H in silicon the wrong sign. All are lines of O, C, Si, Ge or As, so no metal's line was checked, and none was measured at a lone defect in a bulk crystal. They are of the same bond at a surface, at an interface or in a film, where its strain, screening and charge differ. Our shift was too large in 13 of the 14 where our defect was charged (mostly O–H), and too small in 15 of the 22 where it was neutral. On 6 shifts between two forms of a guest, mostly in heavily doped or implanted samples, r²SCAN's mean miss was 2.55 eV (89%), with every sign right. Most of that miss is from two shifts in SiO₂ between forms of opposite charge, which it made about 2.5 times too large.", "known_error": "In our tests in r²SCAN, a cell about twice as large moved 35 shifts at 16 charged defects by a mean 0.02 eV (1.5% of their mean size) and at most 0.08, and 12 shifts at 6 neutral ones by a mean 0.04 eV (6%) and at most 0.15, at a deep defect in silicon. A cutoff of 600 eV with harder PAW files for the light elements moved 20 shifts by a mean 0.01 eV (0.7%). Like atoms' core levels in the perfect cells differ by up to 0.04 eV, and mostly by under 0.01, so a shift of under 0.1 eV means little. Searching 61 defects again, with three times the random moves, found a lower state at 7 of their 183 stable charges (4%).", "notes": ["H has no core level.", "In our tests on a few gas molecules, the frozen core of this PAW file for Al put two Al 2p shifts a mean 0.15 eV (12%) off all-electron ΔSCF's in PySCF."], "lines": [{"line": "Al 2p", "atom": "Al1", "which": "the defect's own Al", "neighbours_in_r²SCAN": "1 H at 1.71 Å and 3 C at 1.90 to 1.94 Å", "Bader_charge_in_r²SCAN_e": 2.29, "against": "the line of Al_Si(-1) in the same crystal", "shift_eV": {"r²SCAN": 1.27, "HSE06": 1.3, "PBEsol": 1.2}, "agreement_between_methods": "The three methods agree on the sign. They span 0.10 eV, or 8% of their mean size.", "parts_in_r²SCAN_eV": {"initial_state": 1.24, "screening": 0.03}, "alignment_and_images_included_in_r²SCAN_eV": 0.35, "reference_sites_in_r²SCAN": [{"neighbours": "4 C at 1.97 to 1.98 Å", "Bader_charge_e": 2.29}]}, {"line": "C 1s", "atom": "C3", "which": "a C that is bonded to H, and is on or near a site of its own, 1.1 Å from the nearest part of the defect", "neighbours_in_r²SCAN": "1 H at 1.10 Å and 3 Si at 1.88 to 1.89 Å", "Bader_charge_in_r²SCAN_e": -2.03, "against": "the line of C on the same kind of site in the perfect crystal", "shift_eV": {"r²SCAN": 0.65, "HSE06": 0.63, "PBEsol": 0.56}, "shift_from_the_mean_line_of_all_its_sites_eV": {"r²SCAN": 0.68, "HSE06": 0.65, "PBEsol": 0.59}, "agreement_between_methods": "The three methods agree on the sign. They span 0.09 eV, or 15% of their mean size.", "parts_in_r²SCAN_eV": {"initial_state": 0.56, "screening": 0.09}, "alignment_and_images_included_in_r²SCAN_eV": 0.0, "reference_sites_in_r²SCAN": [{"share": 0.5, "neighbours": "4 Si at 1.88 to 1.90 Å", "Bader_charge_e": -2.73, "shift_from_the_mean_eV": -0.03}, {"is_this_atom's": true, "share": 0.5, "neighbours": "4 Si at 1.89 Å", "Bader_charge_e": -2.73, "shift_from_the_mean_eV": 0.03}]}, {"line": "C 1s", "atom": "C5", "which": "of the C at and around the defect, the one with the largest negative initial-state shift, which is on or near a site of its own, 1.9 Å from the nearest part of the defect", "neighbours_in_r²SCAN": "3 Si at 1.85 to 1.87 Å and 1 Al at 1.90 Å", "Bader_charge_in_r²SCAN_e": -2.8, "against": "the line of C on the same kind of site in the perfect crystal", "shift_eV": {"r²SCAN": -0.51, "HSE06": -0.51, "PBEsol": -0.48}, "shift_from_the_mean_line_of_all_its_sites_eV": {"r²SCAN": -0.54, "HSE06": -0.54, "PBEsol": -0.51}, "agreement_between_methods": "The three methods agree on the sign. They span 0.03 eV, or 6% of their mean size.", "parts_in_r²SCAN_eV": {"initial_state": -0.55, "screening": 0.04}, "alignment_and_images_included_in_r²SCAN_eV": 0.0, "reference_sites_in_r²SCAN": [{"is_this_atom's": true, "share": 0.5, "neighbours": "4 Si at 1.88 to 1.90 Å", "Bader_charge_e": -2.73, "shift_from_the_mean_eV": -0.03}, {"share": 0.5, "neighbours": "4 Si at 1.89 Å", "Bader_charge_e": -2.73, "shift_from_the_mean_eV": 0.03}]}], "structure_in_r²SCAN": {"shape": "One Al lies 0.42 Å from a 4-fold site of Si, with 1 H at 1.71 Å and 3 C at 1.90 to 1.94 Å. One H lies between the sites, with 1 C at 1.10 Å. Those two atoms are 1.71 Å apart. The site of Si that holds Al is of kind 1 of 2, which has 4 C at 1.88 to 1.89 Å in the perfect crystal.", "largest_force_eV_per_Å": 0.02, "triplet_above_the_closed_shell_at_this_structure_and_k_point_eV": 3.01, "nearest_and_most_shifted_atoms": {"columns": "atom, x, y and z (Å from the defect's middle), Bader charge (e), and initial-state shift (eV; Al 2p, C 1s and Si 2p) from its own site in the perfect crystal, or for one of the defect's own atoms from its reference", "rows": ["Al1 -0.313 -0.180 -0.775 +2.29 +1.24", "H2 0.313 0.180 0.775 -0.17 –", "C3 -0.208 -0.119 1.696 -2.03 +0.56", "C4 -1.915 0.802 -1.042 -2.80 -0.55", "C5 -0.262 -2.059 -1.042 -2.80 -0.55", "C6 1.358 0.784 -1.023 -2.76 -0.41", "Si7 1.328 -1.063 2.236 +2.74 +0.05", "Si8 -0.259 1.684 2.234 +2.74 +0.05", "C9 2.819 -0.149 1.535 -2.73 +0.08", "C10 1.278 2.518 1.534 -2.73 +0.07", "C11 -0.264 -0.151 -3.479 -2.74 +0.23", "Si12 2.825 -0.145 -0.367 +2.75 -0.06", "Si13 1.285 2.520 -0.368 +2.75 -0.06", "Si14 -0.258 -1.977 -2.906 +2.73 -0.04", "Si15 -1.843 0.765 -2.907 +2.73 -0.04", "Si16 -1.803 -1.038 2.132 +2.73 +0.23", "C17 -1.785 -1.028 4.035 -2.72 +0.12", "Si18 -0.259 -0.147 -5.388 +2.73 +0.12"]}, "references": {"Al_Si(-1)": "One Al lies on a 4-fold site of Si, with 4 C at 1.97 to 1.98 Å. The site of Si that holds Al is of kind 2 of 2, which has 4 C at 1.89 to 1.90 Å in the perfect crystal."}, "primitive_cell_Å": ["3.0779 0.0000 0.0000", "-1.5390 2.6655 0.0000", "0.0000 0.0000 10.0772"], "supercell_matrix": [[0, 4, 0], [2, -1, -1], [-5, -2, 0]], "nearest_image_Å": 12.3}, "run_times": ["r²SCAN relaxation in VASP, with core levels and a triplet's single point, 2 runs (160 to 161 atoms): 237 to 421 s each on 16 vCPUs (Intel Xeon).", "r²SCAN relaxation of the perfect cell in VASP, with core levels and Bader charges (160 atoms): 369 s on 16 vCPUs (AMD EPYC).", "r²SCAN single point in VASP, and its Bader charges in critic2, 3 runs (160 to 161 atoms): 127 to 369 s each on 16 vCPUs (AMD EPYC).", "r²SCAN single points without a core hole and with each, in VASP, from a semilocal warm-up, 3 runs (160 to 161 atoms): 347 to 752 s each on 16 vCPUs (AMD EPYC, Intel Xeon).", "HSE06 single point without a core hole, in VASP, from a semilocal warm-up, 3 runs (160 to 161 atoms): 357 to 800 s each on 16 vCPUs (AMD EPYC, Intel Xeon).", "HSE06 single point with a core hole, in VASP, from a semilocal warm-up, 6 runs (160 to 161 atoms): 451 to 755 s each on 16 vCPUs (AMD EPYC).", "PBEsol single points without a core hole and with each, in VASP, from a semilocal warm-up, 3 runs (160 to 161 atoms): 165 to 383 s each on 16 vCPUs (AMD EPYC, Intel Xeon).", "PBEsol single point without a core hole, in VASP, from a semilocal warm-up (160 atoms): 72 s on 16 vCPUs (AMD EPYC)."]}